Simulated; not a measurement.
{"formula": "AgInSe2", "space_group": "I-42d", "property": "an insulator's gap by self-consistent GW, the same whatever the starting functional", "method": {"name": "QSGW, starting from the crystal as relaxed in r²SCAN+rVV10", "program": "VASP 6.6.1; our DFT code", "as_run": ["QSGW, by VASP on top of our DFT code's G₀W₀, on the structure that r²SCAN+rVV10 relaxed in our DFT code, without spin–orbit coupling or phonons. Starting from HSE06, the levels and orbitals are iterated in both G and the screening."], "by_quantity": ["band gap, least direct gap: QSGW"], "in_general": "Quasiparticle self-consistent GW iterates the levels and orbitals until they reproduce themselves, so it doesn't depend on the starting functional. Its screening lacks the attraction between electrons and holes and is too weak, so its gaps were 0.55 eV wider than measured ones on average over 154 crystals (Großmann and colleagues, 2025). Spin–orbit coupling and phonons, which both narrow gaps, are left out. Our DFT code calculates the first step and VASP the further cycles. Our own scripts extrapolate the first step in plane waves and k-points, add the cycles' change, corrected for their coarse mesh, and interpolate onto denser bands."}, "notes": ["QSGW, by VASP on top of our DFT code's G₀W₀, on the structure that r²SCAN+rVV10 relaxed in our DFT code, without spin–orbit coupling or phonons. Starting from HSE06, the levels and orbitals are iterated in both G and the screening.", "Spin–orbit coupling on In can narrow the gap by tenths of an eV or more where its p or d states form a band edge, above all a degenerate one."], "values": {"band_gap_by_QSGW_in_eV": 1.39, "least_direct_gap_by_QSGW_in_eV": 1.39}, "structure": {"cell": {"a": 6.124, "c": 11.774}, "sites": [["Ag", "4a", 0, 0, 0], ["In", "4b", 0, 0, 0.5], ["Se", "8d", 0.2556, 0.25, 0.125]], "relaxed_in": "r²SCAN+rVV10", "starting_structure": "a measured one from the Crystallography Open Database"}, "notes_on_the_results": {"notes": ["Band gap by QSGW: 1.39 eV, direct, at Γ.", "Between the two edge states HSE06 gives a gap of 0.93 eV, one step of GW from it gives 1.20 and QSGW gives 1.39."], "on_the_method": {"caveats": ["The numerical error is about ±0.15 eV, its largest part from the cycles' basis."], "uncertainty_of_the_calculation": {"band gap": "0.15 eV"}}}, "run_times": {"this_calculation": ["Our DFT code, HSE06 ground state for G₀W₀, with its SCF unconverged, 4 runs (8 atoms): from 12 s to 68 s (both of those: 4 k-points) on 16 vCPUs, summing to 2.3 min.", "Our DFT code, HSE06 ground state for G₀W₀, with its SCF unconverged (8 atoms, 4 k-points): 20 s on 4 vCPUs (Intel Xeon).", "Our DFT code, G₀W₀@HSE06 quasiparticle energies with their ground state, 5 runs (8 atoms): from 2.9 min (4 k-points, 611 bands, 105 eV screening cutoff) to 40 min (4×4×4 k-mesh, 565 bands, 100 eV screening cutoff) on 16 vCPUs, summing to 80 min.", "Our DFT code, G₀W₀@HSE06 quasiparticle energies with their ground state (8 atoms, 4 k-points, 565 bands, 100 eV screening cutoff): 4.1 min on 4 vCPUs (Intel Xeon).", "Our DFT code, r²SCAN+rVV10 single point with band energies (8 atoms, 5×5×5 k-mesh, bands at 10 k-points): 29 s on 4 vCPUs (Intel Xeon)."]}}